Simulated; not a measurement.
{"formula": "LaNi2In2", "space_group": "C2/m", "property": "optical response and colour of a metal", "method": {"name": "r²SCAN", "program": "dft", "known_error": "In our tests on 21 metals, its reflectance near 633 nm missed the measured one by 4 percentage points in the median, but by 19 to 28 in copper, TiN and AuAl₂, and in an earlier test by 38 in VN."}, "notes": ["The spectrum is that of independent particles, without local fields or spin–orbit coupling. The free electrons' damping isn't calculated, but taken as 0.1 eV. The transitions between bands are smeared by 0.1 eV, and their lifetimes, which would smooth peaks and dips, are left out.", "A reflectance is a flat surface's at normal incidence, and the colour is that of its mirror reflection in daylight. They and ε are means over polarisations. The film is free-standing and has that mean ε, and the sunlight is AM1.5G. The sphere is far smaller than the wavelength, and a value for a range is a mean over photon energy.", "r²SCAN misplaces the f levels of La, so the transitions from or to them are unreliable.", "The lowest plasmon is taken as the first energy at which ε₁ rises through zero with an ε₂ under 2, or under 5 if that zero is sharp. The strongest peak of energy loss can lie far higher. Over 8 eV ε₁ often grazes zero, so the plasmon can be many eV wide, and another zero could have counted. Its energy hasn't been tested against measurement."], "structure": {"cell": {"a": 9.748, "b": 4.313, "c": 5.02, "beta": 103.21}, "sites": [["La", "2a", 0, 0, 0], ["Ni", "4i", 0.2585, 0, 0.8759], ["In", "4i", 0.3436, 0, 0.4134]], "relaxed_in": "r²SCAN", "starting_structure": "a calculated one from the Alexandria database"}, "values": {"unscreened_plasma_energy_of_free_electrons_eV": 4.03, "least_unscreened_plasma_energy_over_polarisations_eV": 3.72, "polarisation_of_plasmon_and_onset": "in the direction in which the crystal conducts best", "lowest_plasmon_eV": 12.09, "interband_onset_eV": null, "reflectance_percent": {"450 nm": 47, "550 nm": 49, "633 nm": 51, "650 nm": 52}, "permittivity_at_633_nm": {"ε1": -0.76, "ε2": 16}, "interband_ε2": {"0.5 eV": 55, "0.75 eV": 36, "1 eV": 33, "1.25 eV": 26, "1.5 eV": 20, "2 eV": 16, "3 eV": 12, "5 eV": 7.8}, "plasmonic_quality_−ε1/ε2_at_633_nm": 0.05, "colour_CIELAB": {"L*": 76, "a*": 0, "b*": 2, "C*": 2}, "sunlight_absorbed_by_an_opaque_piece_percent": 43, "daylight_through_a_10_nm_film_percent": 28, "width_of_hyperbolic_range_eV": 0.0, "absorption_of_a_small_sphere_in_water_um2_per_um3": {"400 to 700 nm": 17, "700 to 1350 nm": 6.5}, "mean_interband_ε2_from_800_to_2500_nm": 32}, "ground_state": {"method": "r²SCAN", "program": "dft", "energy_above_hull_meV_per_atom": 0, "magnetic_order": "none"}, "notes_on_the_results": {"notes": ["The free electrons' plasma energy is 4.03 eV (4.5 at 10° from c, 3.8 nearly perpendicular to the bc plane and 3.7 along b). The plasmon is given for light polarised in the direction in which the crystal conducts best. That polarisation's ε₁ first rises through zero at 2.11 eV, but with an ε₂ of 11 that is too damped to count as a plasmon. The lowest zero that is sharp, or has little loss, is the plasmon at 12.09 eV.", "For light polarised in the direction in which the crystal conducts best, the ε₂ of the transitions between bands is already over 1 at 0.3 eV, the lowest energy that is looked at, so no onset is given. A clear window, in which it stays under 1 just above the plasmon, is looked for only where the plasmon lies under 5 eV.", "At 633 nm, by axis, ε is −4.4 + 16i at 38° from c, −0.07 + 16i along b and 2.2 + 16i at 51° from a. Depending on the polarisation, the reflectance runs from 46 to 56%, a contrast of 10 points.", "The absorption of a small sphere of it in water has no strong, clear peak between 0.5 and 5 eV, but rises to 67 μm² per μm³ by 5 eV. The sphere's plasmon needs ε₁ near −3.5 and a small ε₂.", "From 1.41 eV to 4.03 eV, ε₁ is negative for one polarisation and positive for another, and that is the widest of several such stretches. But to count as hyperbolic it has to be larger in size than ε₂ in both, and no such range is 0.05 eV wide. Within that stretch it comes nearest at 2.45 eV, where ε is −4.0 + 18i at 10° from a and 3.0 + 13i at 24° from c."]}, "run_times": {"this_property": ["r²SCAN single point with independent-particle optics (5 atoms, 640 k-points, 52 empty bands, k·p interpolation between the k-points): 43 min on 4 vCPUs (AMD EPYC)."]}}